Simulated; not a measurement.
{"formula": "Na5CoO2(CO3)", "space_group": "P2", "property": "electric field gradients and quadrupole couplings", "method": {"name": "r²SCAN+U (U = 2.3 eV on Co)", "program": "dft", "known_error": "In our tests on 74 crystals, none a known magnet or with a U, 83 quadrupole couplings lay typically 10% from the measured ones, but small ones can be far off, and in four salts with nearly degenerate d orbitals Fe's Mössbauer splittings were mostly 1.6 to 3 times too large."}, "notes": ["The gradients are for atoms at rest. Vzz is the tensor's principal value of largest size. A coupling is the size of eQVzz/h, for the isotope's tabulated quadrupole moment Q (Stone, IAEA, INDC(NDS)-0833, 2021). A site's number counts its element's sites in the structure's order.", "The gradients are those of the magnetic state, whose order, uneven filling of the orbitals or slight distortion can give a site a gradient or an asymmetry that the structure's symmetry forbids. Where it makes a site's atoms differ, the largest is given. An NQR line leaves out the hyperfine field of that order, which would split it.", "The remaining notes are on the crystal's structure and ground state.", "In our tests on oxides, the gap in r²SCAN with a U missed measured ones by 0.5 eV on average, and was about as often too wide as too narrow.", "r²SCAN+U can choose the wrong magnetic order, or give one to a crystal that really has none.", "With a U, an order of the d orbitals can distort a crystal far more than it really does."], "caution": "Some of these results are doubtful; see the notes after them.", "values": {"sites": {"Na1": {"Vzz_1e21_V_per_m2": 1.28, "asymmetry": 0.53, "Vzz_axis": "along b", "isotope": "23Na", "quadrupole_coupling_size_MHz": 3.23, "highest_NQR_line_MHz": 1.69}, "Na2": {"Vzz_1e21_V_per_m2": -2.35, "asymmetry": 0.98, "isotope": "23Na", "quadrupole_coupling_size_MHz": 5.91, "highest_NQR_line_MHz": 3.39}, "Na3": {"Vzz_1e21_V_per_m2": -2.32, "asymmetry": 0.59, "Vzz_axis": "along a (towards a neighbouring O)", "isotope": "23Na", "quadrupole_coupling_size_MHz": 5.85, "highest_NQR_line_MHz": 3.09}, "Co": {"Vzz_1e21_V_per_m2": -1.64, "asymmetry": 0.77, "isotope": "59Co", "quadrupole_coupling_size_MHz": 16.6, "highest_NQR_line_MHz": 3.33}, "C": {"Vzz_1e21_V_per_m2": 3.23, "asymmetry": 0.07}, "O1": {"Vzz_1e21_V_per_m2": -12.6, "asymmetry": 0.87, "isotope": "17O", "quadrupole_coupling_size_MHz": 7.78, "highest_NQR_line_MHz": 2.1}, "O2": {"Vzz_1e21_V_per_m2": 2.28, "asymmetry": 1.0, "isotope": "17O", "quadrupole_coupling_size_MHz": 1.41, "highest_NQR_line_MHz": 0.374}, "O3": {"Vzz_1e21_V_per_m2": -13.1, "asymmetry": 0.85, "isotope": "17O", "quadrupole_coupling_size_MHz": 8.11, "highest_NQR_line_MHz": 2.2}}}, "structure": {"cell": {"a": 4.495, "b": 4.768, "c": 8.398, "beta": 94.12}, "sites": [["Na", "1a", 0, 0, 0], ["Na", "2e", 0.0072, 0.5384, 0.7275], ["Na", "2e", 0.4782, 0.0298, 0.2501], ["Co", "1b", 0, 0.0419, 0.5], ["C", "1c", 0.5, 0.4876, 0], ["O", "1c", 0.5, 0.2184, 0], ["O", "2e", 0.0199, 0.0425, 0.7123], ["O", "2e", 0.3653, 0.6216, 0.1074]], "relaxed_in": "r²SCAN+U (U = 2.3 eV on Co)", "starting_structure": "a calculated one from the Materials Project"}, "ground_state": {"method": "r²SCAN+U", "program": "dft", "energy_above_hull_meV_per_atom": 37, "magnetic_order": "antiferromagnetic"}, "notes_on_the_results": {"notes": ["Where the asymmetry is near 1, Vzz's sign and axis say little.", "The remaining notes are on the crystal's structure and ground state.", "The crystal's relaxation began in space group Pmm2 with 12 atoms in the primitive cell, and didn't keep that symmetry.", "The lowest calculated mixture of competing phases rests on the fitted energy of Co, with which that metal's compounds are usually off by 0.1 eV for each of its atoms, and seldom by over 0.3. Alloys and other metal-rich compounds of Co are left out in r²SCAN+U, and one of them might lower the mixture.", "The electrons with a U may settle in several states, and this is the lowest that a search found in this cell."]}, "run_times": {"this_property": ["r²SCAN+U single point with electric field gradients (24 atoms, 100 k-points, spin-polarised): 60 s on 16 vCPUs (Intel Xeon)."]}}